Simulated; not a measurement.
{"formula": "BiPoCl", "space_group": "P3m1", "property": "Bader charges", "method": {"name": "r²SCAN+rVV10, with Bader's analysis of the density", "program": "our DFT code", "known_error": "In our tests on over 100 crystals, our DFT code's and VASP's mean charges of an element differed by 0.01 e in the median, and by about 0.3 e at most, in perchlorates, where our DFT code's match a calculation with all the electrons."}, "notes": ["A Bader charge is not an oxidation state: in a salt it's usually smaller, and in an alloy it also counts how the atoms share the space.", "Our own script averages the atoms' charges, and gives any maximum of the density on a bond between two like atoms of a non-metal or metalloid to those atoms.", "The values leave out spin–orbit coupling.", "The remaining notes are on the crystal's structure and ground state.", "Nearly all the compounds of Po from which the hull is built are copies of like elements' compounds, so a missing competing phase is likelier than usual.", "Without spin–orbit coupling, the gap in r²SCAN+rVV10 of a compound of Pb, Bi or Po can be far wider than the real one, as it is in PbTe and Bi₂Te₃.", "With spin–orbit coupling a gap in r²SCAN+rVV10 is usually too narrow, so it needn't be nearer the real one than the gap without."], "structure": {"cell": {"a": 4.312, "c": 6.252}, "sites": [["Bi", "1a", 0, 0, 0], ["Po", "1b", "1/3", "2/3", 0.2906], ["Cl", "1c", "2/3", "1/3", 0.7259]], "relaxed_in": "r²SCAN+rVV10", "starting_structure": "a guess, made by putting other elements into another crystal's structure, with its cell estimated from like compounds, by learned potentials and a fit to DFT's volumes"}, "values": {"mean_charges_e": {"Bi": 0.89, "Po": -0.19, "Cl": -0.7}, "mean_basin_volumes_Å3": {"Bi": 27.4, "Po": 41.7, "Cl": 31.5}}, "ground_state": {"method": "r²SCAN+rVV10", "program": "our DFT code", "energy_above_hull_meV_per_atom": 0, "magnetic_order": "none"}, "run_times": {"this_property": ["Our DFT code, r²SCAN+rVV10 single point with Bader charges (3 atoms, 450 k-points): 15 s on 4 vCPUs (Intel Xeon)."]}}